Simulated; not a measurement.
{"formula": "Pr(HCO2)3", "space_group": "R3m", "property": "infrared spectrum", "method": {"name": "r²SCAN, from the harmonic vibrations at Γ and the Born charges", "program": "our DFT code", "known_error": "In our tests of r²SCAN on 200 measured infrared and Raman lines of 41 crystals, half of the frequencies were within 1.6% and nine in ten within 7%, soft ones worst, but no intensity was compared with a measurement; none of those tests used our PAW files with 4f in the core."}, "notes": ["By symmetry, the optical modes are 8A1 + 12E, seen in both Raman and infrared spectra; and 4A2, seen in neither.", "Only a few kinds of bond are examined in naming a mode's motion, so it may also stretch others.", "The lines are at their harmonic, transverse frequencies. Stability away from Γ wasn't calculated. Intensities are areas, averaged over directions and for a mole of the formula as it's written. A relative one has the largest as 100, and is null where symmetry forbids the line. Brackets give the direction of the field that is absorbed. Only the main shares of the kinetic energy are given.", "Harmonic stretches of bonds to H lie several per cent above the real ones.", "The remaining notes are on the crystal's structure and ground state.", "Pr is calculated as trivalent, with its 4f electrons held in the core, so their moment and levels are left out. Its PAW file is pslibrary's, regenerated with an added f projector that was set by agreement with VASP.", "Pr's filled 4f level can really lie above the anions' bands, and narrow the gap greatly.", "The gap in r²SCAN is usually too narrow, unless a real 4f level lies inside it."], "values": {"infrared_active_lines": 20, "strongest_line_cm-1": 1597, "its_intensity_km_per_mol": 4124, "total_intensity_km_per_mol": 7284, "highest_polar_longitudinal_frequency_cm-1": 3035, "lines": [{"frequency_cm-1": 124, "symmetry": "A2", "relative_intensity": null, "raman_active": false, "kinetic_energy": "O 89%", "motion": "turns HCO₂ groups"}, {"frequency_cm-1": 126, "symmetry": "E (⊥ c)", "relative_intensity": 1, "raman_active": true, "kinetic_energy": "O 64%, C 21%", "motion": "shifts HCO₂ groups"}, {"frequency_cm-1": 160, "symmetry": "E (⊥ c)", "relative_intensity": 0, "raman_active": true, "kinetic_energy": "O 39%, C 35%, H 22%", "motion": "turns HCO₂ groups"}, {"frequency_cm-1": 170, "symmetry": "A1 (∥ c)", "relative_intensity": 4, "raman_active": true, "kinetic_energy": "Pr 45%, O 38%"}, {"frequency_cm-1": 186, "symmetry": "E (⊥ c)", "relative_intensity": 0, "raman_active": true, "kinetic_energy": "O 68%, C 23%", "motion": "shifts HCO₂ groups"}, {"frequency_cm-1": 203, "symmetry": "A2", "relative_intensity": null, "raman_active": false, "kinetic_energy": "O 73%, C 24%", "motion": "shifts HCO₂ groups"}, {"frequency_cm-1": 231, "symmetry": "E (⊥ c)", "relative_intensity": 21, "raman_active": true, "kinetic_energy": "O 52%, Pr 26%", "motion": "stretches Pr–O"}, {"frequency_cm-1": 255, "symmetry": "E (⊥ c)", "relative_intensity": 0, "raman_active": true, "kinetic_energy": "O 86%", "motion": "turns HCO₂ groups"}, {"frequency_cm-1": 256, "symmetry": "A1 (∥ c)", "relative_intensity": 0, "raman_active": true, "kinetic_energy": "O 85%", "motion": "shifts HCO₂ groups"}, {"frequency_cm-1": 274, "symmetry": "A2", "relative_intensity": null, "raman_active": false, "kinetic_energy": "H 36%, O 32%, C 32%", "motion": "turns HCO₂ groups"}, {"frequency_cm-1": 282, "symmetry": "E (⊥ c)", "relative_intensity": 0, "raman_active": true, "kinetic_energy": "O 86%", "motion": "turns HCO₂ groups"}, {"frequency_cm-1": 282, "symmetry": "A1 (∥ c)", "relative_intensity": 1, "raman_active": true, "kinetic_energy": "O 75%, C 17%", "motion": "turns HCO₂ groups"}, {"frequency_cm-1": 783, "symmetry": "E (⊥ c)", "relative_intensity": 0, "raman_active": true, "kinetic_energy": "O 75%, C 23%", "motion": "bends HCO₂ groups"}, {"frequency_cm-1": 783, "symmetry": "A1 (∥ c)", "relative_intensity": 5, "raman_active": true, "kinetic_energy": "O 73%, C 25%", "motion": "bends HCO₂ groups"}, {"frequency_cm-1": 1091, "symmetry": "A2", "relative_intensity": null, "raman_active": false, "kinetic_energy": "H 59%, C 35%", "motion": "bends HCO₂ groups"}, {"frequency_cm-1": 1102, "symmetry": "E (⊥ c)", "relative_intensity": 0, "raman_active": true, "kinetic_energy": "H 60%, C 35%", "motion": "bends HCO₂ groups"}, {"frequency_cm-1": 1380, "symmetry": "E (⊥ c)", "relative_intensity": 4, "raman_active": true, "kinetic_energy": "O 55%, C 41%", "motion": "stretches C–O symmetrically"}, {"frequency_cm-1": 1384, "symmetry": "A1 (∥ c)", "relative_intensity": 8, "raman_active": true, "kinetic_energy": "O 57%, C 38%", "motion": "stretches C–O symmetrically"}, {"frequency_cm-1": 1428, "symmetry": "A1 (∥ c)", "relative_intensity": 5, "raman_active": true, "kinetic_energy": "H 69%, O 21%", "motion": "bends HCO₂ groups"}, {"frequency_cm-1": 1448, "symmetry": "E (⊥ c)", "relative_intensity": 17, "raman_active": true, "kinetic_energy": "H 81%, O 15%", "motion": "bends HCO₂ groups"}, {"frequency_cm-1": 1597, "symmetry": "E (⊥ c)", "relative_intensity": 100, "raman_active": true, "kinetic_energy": "C 67%, O 21%", "motion": "stretches C–O antisymmetrically"}, {"frequency_cm-1": 1599, "symmetry": "A1 (∥ c)", "relative_intensity": 8, "raman_active": true, "kinetic_energy": "C 61%, H 23%, O 16%", "motion": "stretches C–O antisymmetrically"}, {"frequency_cm-1": 3033, "symmetry": "A1 (∥ c)", "relative_intensity": 0, "raman_active": true, "kinetic_energy": "H 92%", "motion": "stretches C–H"}, {"frequency_cm-1": 3035, "symmetry": "E (⊥ c)", "relative_intensity": 0, "raman_active": true, "kinetic_energy": "H 92%", "motion": "stretches C–H"}]}, "structure": {"cell": {"a": 10.645, "c": 4.115}, "sites": [["Pr", "3a", 0, 0, 0], ["H", "9b", 0.1613, 0.8387, 0.4599], ["C", "9b", 0.1803, 0.8197, 0.207], ["O", "9b", 0.1345, 0.8655, 0.9827], ["O", "9b", 0.2483, 0.7517, 0.1633]], "relaxed_in": "r²SCAN", "starting_structure": "a measured one from the Crystallography Open Database"}, "ground_state": {"method": "r²SCAN", "program": "our DFT code", "energy_above_hull_meV_per_atom": 120, "magnetic_order_without_4f_moments": "none"}, "notes_on_the_results": {"notes": ["The Born charges, as means over directions and each element's atoms, are 4.16 for Pr, 0.11 for H, 1.58 for C and −1.54 for O. A line's dipole needn't follow from the mean Born charges, since their principal values run from 0.33 to 3.46 for C and from −2.87 to −0.59 for O."]}, "run_times": {"this_property": ["Our DFT code, r²SCAN DFPT Γ-point phonons, permittivity and Born charges with their ground state (13 atoms, 112 k-points): 2.4 min on 16 vCPUs (AMD EPYC)."]}}